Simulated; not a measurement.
{"reaction": "[Zr(OH)₄(H₂O)₂] + C₁₀H₁₆N₂O₈ ⇌ [Zr(C₁₀H₁₂N₂O₈)(H₂O)₂] + 4 H₂O", "what": "Exchange of hydroxide, oxide or water for C₁₀H₁₆N₂O₈, to give Zr(IV) with 1 × ethylenediaminetetraacetate, at a net charge of 0", "ligand": {"name": "ethylenediaminetetraacetate", "as_a_neutral_molecule": "C₁₀H₁₆N₂O₈", "SMILES_without_its_movable_protons,_and_with_its_donors_numbered": "[O-:3]C(=[O:7])C[N:1](CC([O-:4])=[O:8])CC[N:2](CC([O-:5])=[O:9])CC([O-:6])=[O:10]"}, "about": "An equilibrium in water at 25 °C and infinite dilution, of the sort that decides what wet etches, cleans and polishes dissolve and keep in solution. A complex here has one central atom, and is given in its lowest form found, with whatever number of bound waters that has. Ions and ligands are crossed to fill series, so many of these species would really precipitate, polymerise or react further, or form too slowly to be seen, and none of that is considered.", "series": ["Exchange of hydroxide, oxide or water for C₁₀H₁₆N₂O₈, to give M(IV) with 1 × ethylenediaminetetraacetate, at a net charge of 0", "Exchange of hydroxide, oxide or water for L, with a charge of 0, to give Zr(IV) with 1 × L, at a net charge of 0", "Exchange of hydroxide, oxide or water for C₁₀H₁₆N₂O₈, to give Zr(IV) with n × ethylenediaminetetraacetate, at a net charge of 0", "Exchange of hydroxide, oxide or water for C₁₀H₁₆N₂O₈, to give Zr(IV) with 1 × ethylenediaminetetraacetate, at a net charge of q"], "method": {"solvent": "There are two models of the water, both inside a continuum. The fuller one gives each solute 12 explicit outer waters, beyond any that are bound to its centre. The other has no outer waters. The continuum has no hydrogen bonds, and hydrates small or highly charged ions too weakly, so without outer waters a reaction that neutralises charge is often too favourable by many powers of ten.", "structures": "The learned potential OrbMol-v2, with a cheap continuum and corrections from DFT, searched the number of bound waters, the donors, the protons' places, the shape and the conformation. The lowest forms were then relaxed in B3LYP-D4 by PySCF, in C-PCM water with SMD's radii, with def2-SVP on H to F, def2-TZVP on heavier atoms (less the main groups' f functions), and diffuse functions on N, chalcogens and halogens. They were ranked by their free energy in ωB97M-V, the main method, less 8 kJ/mol for each bound water, which is our estimate of its gain from outer waters. The lowest was given outer waters, as were any close second and any likely form with one or two more bound waters, which may last only among outer ones. The lowest of those was then taken, by that method and the potential's vibrations, or by DFT's own where those were in doubt. It's used in every method. The model with no outer waters uses the form from which that cluster was begun, which needn't be its own lowest. Except under its clusters, a species is described below as it is with no outer waters.", "outer_waters": "The learned potential searched about 250 arrangements of the outer waters on that form, and B3LYP-D4 relaxed the whole of the likeliest cluster in which the solute keeps its protons and ligands. Its vibrations are from one-sided differences of DFT's forces, less the potential's estimate of their anharmonic error. A solute X has the chemical potential of X(H₂O)₁₂, less that of (H₂O)₁₂ at a twelfth of the liquid's concentration. One minimum so stands for the liquid's many arrangements. Bound waters may come off as it relaxes, which leaves more than 12 outer ones, and those further ones are subtracted at water's own chemical potential. The solute's conformation isn't searched again among the waters, so it may keep an inner hydrogen bond that they would really open. A free ligand, or an ion with only water's ligands, usually has the mean of two or three independent searches. Any CCSD(T) value with outer waters is ωB97M-V's, plus what CCSD(T) changes in the reaction without them, in which each proton is for this counted as H₃O⁺ less H₂O. There is none if a species has another form among the waters.", "free_energies": "All methods share the terms for nuclear motion: a rigid rotor with B3LYP-D4's unscaled harmonic vibrations, from differences of its forces, with Grimme's free-rotor entropy for modes under about 100 cm⁻¹. Small imaginary wavenumbers, which waters' nearly free turns often give, count as real. The terms include the spin's multiplicity and the symmetry number, which for a complex and its clusters is that of its donors on the nearest ideal polyhedron, halved if it's chiral and its ligand isn't. A linear complex has the whole molecule's, if that is larger. Other forms, conformers and orbital degeneracy aren't counted. Solutes are at 1 mol/L, and water is the pure liquid.", "stand_ins": "So it searched again, with a closed-shell element standing in for the centre, for the outer waters of [Zr(OH)₄(H₂O)₂], and for the outer waters of [Zr(C₁₀H₁₂N₂O₈)(H₂O)₂]. DFT relaxed both results with the real element, and the second was taken if it was clearly lower or a new form.", "open_forms": "Where one of the free ligand's lowest forms was closed by a hydrogen bond from an acidic OH, its open conformers were searched too, and the lowest was also given outer waters, unless it lay far higher.", "energies": "Final energies are single points by PySCF, in the def2-TZVPD basis with density fitting, in SMD's continuum of water at 25 °C, with SMD18's radii for Br and I and at least 2 Å for each metal. Elements past Kr have def2's scalar-relativistic core potentials, and there is no other relativity, no spin–orbit coupling and no counterpoise correction. The second continuum is C-PCM, with 1.2 times the van der Waals radii (1.32 Å for H, and at least 2.4 Å for metals) and no surface tensions. The values in a vacuum are on the same structures. There most ions with two or more negative charges don't bind their last electrons, which only the basis holds in. ", "water": "With outer waters, a water molecule's chemical potential is the step from (H₂O)₁₂ to (H₂O)₁₃, by the means of about 16 searches of each. Without them, it's that of one molecule in the continuum, at 55.34 mol/L.", "properties": "Charges, spins and Wiberg's bond orders are of ωB97M-V's orbitals in SMD, in intrinsic atomic orbitals that are built on the free atoms' Hartree–Fock orbitals. The frontier levels are that calculation's too, where the lowest empty one is often a diffuse state, and the dipole is about the centre of mass.", "tests": "Of 464 species that were searched again with twice the starts, 13 came out over 14 kJ/mol lower with outer waters, which is 2.5 powers of ten in a constant, and 13 as much higher. The largest fall was 25 kJ/mol. Of 925 searches of outer waters on ions that had several, 1 ended over 25 kJ/mol above their middle one, or the lower of two. Such a stray is left out, but wouldn't be noticed in a complex with a ligand, which nearly always has only one. In 189 reactions with no outer waters, ωB97M-V/def2-QZVPPD was 2.9 kJ/mol from the main method on average (4.2% of their free energies' mean size). In 189 reactions with no outer waters, ωB97M-V by Psi4 was 0.9 kJ/mol from the main method on average (1.3% of their free energies' mean size).", "runs": "The runs below include those on rival forms, whose warnings needn't apply to the forms that are used."}, "results": [{"model": "with 12 outer waters", "equation": "[Zr(OH)₄(H₂O)₂] + C₁₀H₁₆N₂O₈ ⇌ [Zr(C₁₀H₁₂N₂O₈)(H₂O)₂] + 4 H₂O", "known_error": "We found too few measured constants of this sort to check it. As a rough guide, this is the check of our binding constants. Against 553 binding constants that were measured, or follow from measured constants, ωB97M-V's values with 12 outer waters were 2.5 powers of ten off on average (50% of their mean size), with a mean error of +1.8.", "scatter": "Independent searches of one solute's outer waters scatter by about 6 kJ/mol, which here is a standard deviation of about 1.3 in the value.", "log₁₀ K of exchange": {"ωB97M-V": 29.1, "PBE0-D3(BJ)": 28.5, "r²SCAN-D4": 25.1}, "agreement": "The 3 methods agree in sign, and span 4.0, or 14% of ωB97M-V's value. They share the structures and the model of the water, whose errors aren't in that spread."}, {"model": "with no outer waters", "equation": "[Zr(OH)₄(H₂O)₂] + C₁₀H₁₆N₂O₈ ⇌ [Zr(C₁₀H₁₂N₂O₈)(H₂O)₂] + 4 H₂O", "known_error": "We found too few measured constants of this sort to check it. As a rough guide, this is the check of our binding constants. Against 553 binding constants that were measured, or follow from measured constants, ωB97M-V's values with no outer waters were 9.3 powers of ten off on average (185% of their mean size), with a mean error of +9.3.", "log₁₀ K of exchange": {"ωB97M-V": 35.8, "PBE0-D3(BJ)": 34.9, "r²SCAN-D4": 31.9, "LC-ωPBE-D3(BJ)": 37.7}, "agreement": "The 4 methods agree in sign, and span 5.8, or 16% of ωB97M-V's value. They share the structures and the model of the water, whose errors aren't in that spread.", "in_another_continuum": {"ωB97M-V in C-PCM": 38.8}}], "free_energy's_parts_kJ_per_mol": {"ωB97M-V energy in a vacuum": -267.9, "ωB97M-V SMD solvation": 110.5, "B3LYP-D4 nuclear motion, with spin and symmetry": -47.1, "total with no outer waters": -204.5, "ωB97M-V change to the model with outer waters": 38.3, "total with 12 outer waters": -166.2}, "species": [{"species": "[Zr(OH)₄(H₂O)₂]", "spin": "singlet", "coordination_number": 6, "shape": "distorted octahedral", "opposite_each_other": ["H₂O and OH", "H₂O and OH", "OH and OH"], "bonds_to_the_centre": [{"donor": "OH", "B3LYP-D4_lengths_Å": [2.015, 2.015, 2.033, 2.061], "ωB97M-V_bond_orders": [0.83, 0.83, 0.79, 0.7]}, {"donor": "H₂O", "B3LYP-D4_lengths_Å": [2.362, 2.386], "ωB97M-V_bond_orders": [0.27, 0.25]}], "ωB97M-V_charges_e": {"Zr": 1.71, "H₂O, on average": 0.15, "OH, on average": -0.51}, "most_positive_proton": {"on": "O", "ωB97M-V_charge_e": 0.434, "B3LYP-D4_bond_length_Å": 0.97}, "ωB97M-V_levels_eV": {"highest filled": -10.62, "lowest empty": 0.563}, "ωB97M-V_dipole_D": 12.21, "ωB97M-V_SMD_solvation_energy_kJ_per_mol": -176.8, "B3LYP-D4_zero_point_energy_kJ_per_mol": 250.1, "symmetry_number": 2, "searched": {"relaxations by the learned potential": 264, "constitutions ranked by DFT": 14, "forms that DFT began to relax": 6}, "other_forms": [{"form": "[Zr(OH)₄(H₂O)]", "spin": "singlet", "shape": "trigonal bipyramidal", "donors": {"OH": 4, "H₂O": 1}, "free_energy_above_it_with_no_outer_waters_kJ_per_mol": {"ωB97M-V": 7.4, "PBE0-D3(BJ)": 0.7, "r²SCAN-D4": 7.3, "LC-ωPBE-D3(BJ)": 3.1}}, {"form": "[Zr(OH)₄(H₂O)₃]", "spin": "singlet", "shape": "capped octahedral", "donors": {"H₂O": 3, "OH": 4}, "free_energy_above_it_with_no_outer_waters_kJ_per_mol": {"ωB97M-V": 27.1, "PBE0-D3(BJ)": 32.0, "r²SCAN-D4": 24.3, "LC-ωPBE-D3(BJ)": 34.2}}], "its_clusters_with_outer_waters": [{"hydrogen_bonds_given_to_the_outer_waters": 7, "hydrogen_bonds_taken_from_them": 5, "ωB97M-V_charge_on_them_e": 0.01, "B3LYP-D4_bonds_to_the_centre_Å": {"OH": [2.018, 2.043, 2.054, 2.1], "H₂O": [2.294, 2.315]}, "ωB97M-V_chemical_potential_less_that_with_no_outer_waters_kJ_per_mol": -18.4}, {"hydrogen_bonds_given_to_the_outer_waters": 7, "hydrogen_bonds_taken_from_them": 4, "ωB97M-V_charge_on_them_e": 0.1, "B3LYP-D4_bonds_to_the_centre_Å": {"OH": [2.018, 2.028, 2.04, 2.074], "H₂O": [2.307, 2.366]}, "ωB97M-V_chemical_potential_less_that_with_no_outer_waters_kJ_per_mol": -4.7}, {"hydrogen_bonds_given_to_the_outer_waters": 8, "hydrogen_bonds_taken_from_them": 7, "ωB97M-V_charge_on_them_e": -0.05, "B3LYP-D4_bonds_to_the_centre_Å": {"OH": [2.003, 2.031, 2.077, 2.115], "H₂O": [2.304, 2.339]}, "ωB97M-V_chemical_potential_less_that_with_no_outer_waters_kJ_per_mol": -9.5}]}, {"species": "C₁₀H₁₆N₂O₈", "spin": "singlet", "the_ligands'_movable_protons_are_on": {"carboxyl O": 2, "amine N": 2}, "most_positive_proton": {"on": "O", "ωB97M-V_charge_e": 0.439, "B3LYP-D4_bond_length_Å": 0.977}, "ωB97M-V_most_negative_donor's_charge_e": -0.73, "ωB97M-V_levels_eV": {"highest filled": -10.02, "lowest empty": 0.811}, "ωB97M-V_dipole_D": 15.64, "ωB97M-V_SMD_solvation_energy_kJ_per_mol": -289.6, "B3LYP-D4_zero_point_energy_kJ_per_mol": 751.2, "symmetry_number": 1, "searched": {"relaxations by the learned potential": 1056, "constitutions ranked by DFT": 9, "forms that DFT began to relax": 18}, "other_forms": [{"form": "C₁₀H₁₆N₂O₈", "spin": "singlet", "the_ligands'_movable_protons_are_on": {"carboxyl O": 2, "amine N": 2}, "conformation": "closed by a hydrogen bond from an acidic OH to another of its oxygens", "free_energy_above_it_with_no_outer_waters_kJ_per_mol": {"ωB97M-V": 3.5, "PBE0-D3(BJ)": -7.3, "r²SCAN-D4": -4.8, "LC-ωPBE-D3(BJ)": -1.3}}], "forms_compared_with_outer_waters": {"about": "Each is from its own search, and as DFT left it. Their free energies are by ωB97M-V and the learned potential's vibrations, and are unsure by about 10 kJ/mol. ", "forms": [{"form": "C₁₀H₁₆N₂O₈", "spin": "singlet", "the_ligands'_movable_protons_are_on": {"carboxyl O": 2, "amine N": 2}, "free_energy_kJ_per_mol": 0}, {"form": "C₁₀H₁₆N₂O₈", "spin": "singlet", "the_ligands'_movable_protons_are_on": {"carboxyl O": 2, "amine N": 2}, "conformation": "closed by a hydrogen bond from an acidic OH to another of its oxygens", "free_energy_kJ_per_mol": 19}]}, "its_clusters_with_outer_waters": [{"hydrogen_bonds_given_to_the_outer_waters": 2, "hydrogen_bonds_taken_from_them": 9, "ωB97M-V_charge_on_them_e": -0.26, "ωB97M-V_chemical_potential_less_that_with_no_outer_waters_kJ_per_mol": -24.2}, {"hydrogen_bonds_given_to_the_outer_waters": 2, "hydrogen_bonds_taken_from_them": 7, "ωB97M-V_charge_on_them_e": -0.16, "ωB97M-V_chemical_potential_less_that_with_no_outer_waters_kJ_per_mol": -21.1}, {"hydrogen_bonds_given_to_the_outer_waters": 2, "hydrogen_bonds_taken_from_them": 6, "ωB97M-V_charge_on_them_e": -0.12, "ωB97M-V_chemical_potential_less_that_with_no_outer_waters_kJ_per_mol": -29.5}]}, {"species": "[Zr(C₁₀H₁₂N₂O₈)(H₂O)₂]", "spin": "singlet", "coordination_number": 8, "shape": "dodecahedral", "bonds_to_the_centre": [{"donor": "carboxyl O of C₁₀H₁₂N₂O₈", "B3LYP-D4_lengths_Å": [2.114, 2.115, 2.145, 2.147], "ωB97M-V_bond_orders": [0.55, 0.55, 0.52, 0.52]}, {"donor": "amine N of C₁₀H₁₂N₂O₈", "B3LYP-D4_lengths_Å": [2.458, 2.462], "ωB97M-V_bond_orders": [0.34, 0.34]}, {"donor": "H₂O", "B3LYP-D4_lengths_Å": [2.324, 2.325], "ωB97M-V_bond_orders": [0.32, 0.32]}], "ωB97M-V_charges_e": {"Zr": 1.7, "C₁₀H₁₂N₂O₈": -2.08, "H₂O, on average": 0.19}, "most_positive_proton": {"on": "O", "ωB97M-V_charge_e": 0.439, "B3LYP-D4_bond_length_Å": 0.972}, "ωB97M-V_levels_eV": {"highest filled": -10.401, "lowest empty": 0.647}, "ωB97M-V_dipole_D": 2.85, "ωB97M-V_SMD_solvation_energy_kJ_per_mol": -232.7, "B3LYP-D4_zero_point_energy_kJ_per_mol": 759.1, "symmetry_number": 1.0, "searched": {"relaxations by the learned potential": 396, "constitutions ranked by DFT": 31, "forms that DFT began to relax": 8}, "other_forms": [{"form": "[Zr(C₁₀H₁₂N₂O₈)(H₂O)]", "spin": "singlet", "shape": "pentagonal bipyramidal", "donors": {"carboxyl O of C₁₀H₁₂N₂O₈": 4, "amine N of C₁₀H₁₂N₂O₈": 2, "H₂O": 1}, "free_energy_above_it_with_no_outer_waters_kJ_per_mol": {"ωB97M-V": 16.0, "PBE0-D3(BJ)": 8.6, "r²SCAN-D4": 15.0, "LC-ωPBE-D3(BJ)": 10.7}}], "B3LYP-D4_harmonic_wavenumbers_cm⁻¹": "16 55 58 70 80 92 100 121 126 146 154 163 178 179 188 210 212 226 233 262 265 283 290 303 312 320 331 382 384 389 402 418 419 444 467 471 511 529 558 566 594 597 603 612 636 676 723 724 741 744 851 883 948 949 951 954 976 984 986 1004 1013 1043 1079 1110 1120 1122 1183 1233 1262 1274 1278 1312 1320 1325 1326 1327 1338 1361 1372 1374 1379 1387 1418 1426 1430 1439 1450 1477 1482 1573 1575 1676 1677 1687 1699 3063 3068 3069 3070 3072 3074 3127 3128 3131 3132 3133 3146 3736 3739 3811 3817", "B3LYP-D4_atoms_Å": "Zr 0.000 0.000 0.000; O -0.773 1.544 1.273; C -1.265 2.682 0.887; O -1.534 3.609 1.648; C -1.446 2.817 -0.618; N -1.518 1.482 -1.249; C -2.885 0.921 -1.095; C -2.876 -0.588 -0.926; O -1.754 -1.075 -0.487; O -3.878 -1.264 -1.142; C -1.127 1.543 -2.684; C -0.759 0.168 -3.202; N 0.339 -0.432 -2.396; C 0.394 -1.899 -2.576; C 1.076 -2.552 -1.382; O 1.065 -1.841 -0.296; O 1.554 -3.682 -1.461; C 1.650 0.171 -2.751; C 1.970 1.393 -1.909; O 1.346 1.439 -0.769; O 2.793 2.227 -2.273; H -2.329 3.430 -0.852; H -0.558 3.345 -0.996; H -3.342 1.320 -0.177; H -3.530 1.213 -1.937; H -0.286 2.239 -2.780; H -1.953 1.955 -3.285; H -1.621 -0.508 -3.164; H -0.456 0.241 -4.259; H 0.895 -2.179 -3.515; H -0.631 -2.295 -2.610; H 1.698 0.413 -3.823; H 2.453 -0.551 -2.540; O 1.711 0.173 1.564; O -0.562 -1.173 1.927; H 2.470 0.694 1.253; H 2.075 -0.655 1.917; H -1.399 -1.659 1.842; H -0.638 -0.649 2.742", "its_clusters_with_outer_waters": [{"hydrogen_bonds_given_to_the_outer_waters": 4, "hydrogen_bonds_taken_from_them": 9, "ωB97M-V_charge_on_them_e": -0.11, "B3LYP-D4_bonds_to_the_centre_Å": {"carboxyl O of C₁₀H₁₂N₂O₈": [2.117, 2.141, 2.153, 2.168], "amine N of C₁₀H₁₂N₂O₈": [2.477, 2.48], "H₂O": [2.266, 2.293]}, "ωB97M-V_chemical_potential_less_that_with_no_outer_waters_kJ_per_mol": -33.6}], "the_first_cluster's_B3LYP-D4_atoms_Å": "Zr 0.000 0.000 0.000; O -1.044 1.466 1.209; C -1.734 2.472 0.771; O -2.191 3.358 1.496; C -1.915 2.516 -0.735; N -1.766 1.160 -1.299; C -3.020 0.389 -1.101; C -2.746 -1.087 -0.888; O -1.567 -1.356 -0.434; O -3.609 -1.944 -1.092; C -1.401 1.212 -2.740; C -0.853 -0.120 -3.208; N 0.322 -0.538 -2.396; C 0.547 -1.995 -2.495; C 1.309 -2.489 -1.279; O 1.332 -1.670 -0.275; O 1.836 -3.603 -1.258; C 1.541 0.194 -2.816; C 1.692 1.516 -2.092; O 1.080 1.586 -0.951; O 2.392 2.415 -2.558; H -2.881 2.970 -1.000; H -1.116 3.161 -1.128; H -3.522 0.733 -0.184; H -3.719 0.542 -1.936; H -0.668 2.014 -2.879; H -2.284 1.477 -3.343; H -1.617 -0.903 -3.137; H -0.572 -0.049 -4.271; H 1.077 -2.270 -3.420; H -0.422 -2.514 -2.495; H 1.563 0.344 -3.905; H 2.433 -0.392 -2.545; O 1.675 0.548 1.425; O -0.305 -1.211 1.923; H 2.487 1.039 1.098; H 2.021 -0.194 1.977; H -0.597 -2.160 1.821; H -0.836 -0.784 2.648; O 3.980 1.721 0.863; H 3.935 2.530 0.294; H 4.148 2.057 1.776; O 4.083 2.780 3.412; H 4.341 2.176 4.125; H 3.101 2.843 3.468; O 1.359 2.837 3.091; H 0.495 3.058 3.517; H 1.241 1.969 2.657; O -2.385 -4.485 -0.567; H -1.779 -4.279 0.176; H -2.826 -3.631 -0.759; O -1.104 3.597 4.016; H -1.562 3.476 3.148; H -1.541 2.975 4.617; O 2.265 -1.736 2.844; H 2.507 -1.693 3.781; H 1.286 -1.714 2.820; O 1.959 -4.270 1.476; H 2.237 -3.452 1.937; H 2.049 -4.059 0.520; O 1.162 4.049 0.564; H 1.243 3.712 1.485; H 1.044 3.237 0.032; O -0.733 -3.838 1.644; H -1.086 -4.279 2.432; H 0.230 -4.089 1.609; O 3.653 4.001 -0.652; H 3.268 3.524 -1.422; H 2.847 4.225 -0.131; O 4.197 -0.894 -0.164; H 3.255 -1.134 -0.115; H 4.225 0.022 0.182; O -1.603 0.329 3.674; H -1.021 0.585 4.406; H -1.441 0.998 2.974"}], "run_times": ["a search by a learned potential (OrbMol-v2, with a cheap continuum), with single points by B3LYP-D4 in C-PCM water in PySCF, 2 runs (3 to 21 atoms): 18 to 189 s each on 8 vCPUs (AMD EPYC).", "relaxation of the likeliest forms by B3LYP-D4 in C-PCM water, in PySCF (18 atoms): 296 s on 8 vCPUs (Intel Xeon).", "a search by a learned potential (OrbMol-v2, with a cheap continuum), with single points and forces by B3LYP-D4 in C-PCM water in PySCF (21 atoms): 198 s on 8 vCPUs (Intel Xeon).", "relaxation of the likeliest forms by B3LYP-D4 in C-PCM water, in PySCF (3 atoms): 17 s on 4 vCPUs (AMD EPYC).", "vibrations by B3LYP-D4 in C-PCM water, in PySCF, 2 runs (3 to 12 atoms): 5 to 289 s each on 4 vCPUs (AMD EPYC).", "def2-TZVPD single points in PySCF, in four functionals in SMD water, and in ωB97M-V also in C-PCM and a vacuum, 5 runs (3 to 18 atoms): 11 to 359 s each on 4 vCPUs (AMD EPYC).", "vibrations by B3LYP-D4 in C-PCM water, in PySCF, 2 runs (15 to 18 atoms): 212 to 214 s each on 16 vCPUs (AMD EPYC).", "a search for forms with more bound waters by a learned potential (OrbMol-v2, with a cheap continuum), with single points by B3LYP-D4 in C-PCM water in PySCF (21 atoms): 81 s on 8 vCPUs (Intel Xeon).", "a search of outer waters by a learned potential (OrbMol-v2, with a cheap continuum), 10 runs (51 to 75 atoms): 812 to 2,385 s each on 32 vCPUs (AMD EPYC, Intel Xeon).", "relaxation with outer waters by B3LYP-D4 in C-PCM water, in PySCF, 6 runs (51 atoms): 617 to 936 s each on 16 vCPUs (AMD EPYC, Intel Xeon).", "a search of outer waters by a learned potential (OrbMol-v2, with a cheap continuum), with a closed-shell stand-in for the centre, 4 runs (51 to 75 atoms): 748 to 2,732 s each on 32 vCPUs (AMD EPYC, Intel Xeon).", "vibrations with outer waters by B3LYP-D4 in C-PCM water, in PySCF, 28 runs (51 to 75 atoms): 1,407 to 7,005 s each on 32 vCPUs (AMD EPYC, Intel Xeon).", "def2-TZVPD single points in PySCF, in three functionals in SMD water, 3 runs (51 atoms): 867 to 1,027 s each on 16 vCPUs (AMD EPYC, Intel Xeon).", "a search by a learned potential (OrbMol-v2, with a cheap continuum), with single points by B3LYP-D4 in C-PCM water in PySCF, 2 runs (36 atoms): 658 to 1,252 s each on 16 vCPUs (AMD EPYC, Intel Xeon).", "relaxation of the likeliest forms by B3LYP-D4 in C-PCM water, in PySCF, 4 runs (36 to 39 atoms): 782 to 1,791 s each on 16 vCPUs (AMD EPYC, Intel Xeon).", "def2-TZVPD single points in PySCF, in four functionals in SMD water, and in ωB97M-V also in C-PCM and a vacuum, 12 runs (36 to 39 atoms): 696 to 1,806 s each on 16 vCPUs (AMD EPYC, Intel Xeon).", "a search by a learned potential (OrbMol-v2, with a cheap continuum), with single points and forces by B3LYP-D4 in C-PCM water in PySCF, 2 runs (36 to 51 atoms): 1,677 to 2,794 s each on 16 vCPUs (AMD EPYC).", "vibrations by B3LYP-D4 in C-PCM water, in PySCF, 5 runs (36 to 39 atoms): 1,099 to 1,852 s each on 32 vCPUs (AMD EPYC, Intel Xeon).", "relaxation with outer waters by B3LYP-D4 in C-PCM water, in PySCF, 8 runs (72 to 75 atoms): 1,025 to 2,634 s each on 32 vCPUs (AMD EPYC, Intel Xeon).", "def2-TZVPD single points in PySCF, in three functionals in SMD water, 7 runs (72 to 75 atoms): 1,283 to 2,027 s each on 60 vCPUs (AMD EPYC, Intel Xeon)."]}